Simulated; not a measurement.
{"formula": "Ba3Pt3Sn", "space_group": "Cmcm", "property": "Mössbauer parameters", "of": {"nucleus": "119Sn"}, "method": {"name": "r²SCAN", "program": "dft", "known_error": "In our tests its isomer shifts missed 27 measured ones by 0.12 mm/s on average, and its splittings were typically a quarter off, and too large for tin(II)."}, "notes": ["The parameters are for atoms at rest. Velocities are for the γ ray of 23.87 keV. The splitting has the sign of eQVzz, for the excited level's tabulated quadrupole moment Q of −132 mb (Stone, IAEA, INDC(NDS)-0833, 2021).", "The isomer shift is against CaSnO₃ or SnO₂, from the density at the nucleus by a straight line that is fitted to the measured shifts of 27 sites. How well it ranks similar crystals hasn't been tested.", "Spin–orbit coupling is left out, which can move the gradients at and beside Pt and Sn. In our tests it moved some heavy elements' by next to nothing, and Bi's in Bi₂Se₃ by over half."], "structure": {"cell": {"a": 4.618, "b": 11.592, "c": 14.981}, "sites": [["Ba", "4c", 0, 0.0101, 0.25], ["Ba", "8f", 0, 0.2766, 0.6055], ["Pt", "4c", 0, 0.329, 0.25], ["Pt", "8f", 0, 0.4306, 0.0853], ["Sn", "4a", 0, 0, 0]], "relaxed_in": "r²SCAN", "starting_structure": "a calculated one from the Alexandria database"}, "values": {"sites": {"Sn": {"isomer_shift_mm_per_s": 1.81, "quadrupole_splitting_mm_per_s": 0.44, "Vzz_1e21_V_per_m2": -4.91, "asymmetry": 0.67, "Vzz_axis": "at 83° to its shortest bond (to Pt)"}}}, "ground_state": {"method": "r²SCAN", "program": "dft", "energy_above_hull_meV_per_atom": 89, "magnetic_order": "none"}, "notes_on_the_results": {"notes": ["By Löwdin's projections, Sn's valence shell holds 1.39 s and 2.81 p electrons, of which the p orbital along the axis of Vzz holds 1.01 electrons, and the two across it 0.90 each on average. These counts move charge from anions to cations, so they compare only between sites with like neighbours, and to about 0.03 electron. In our tests an imbalance of under 0.2 electron followed the gradient poorly. In a few test crystals an s electron was worth about +3.6 mm/s of shift, and a p electron −0.4."]}, "run_times": {"this_property": ["r²SCAN single point with electric field gradients, 2 runs (14 atoms): 24 s (288 k-points) and 26 s (480 k-points) on 16 vCPUs (Intel Xeon).", "r²SCAN single point (14 atoms, 288 k-points): 37 s on 16 vCPUs (Intel Xeon).", "Together these used 23 vCPU-minutes."]}}